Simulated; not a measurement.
{"film": "amorphous In–Zn oxide (In:Zn = 1:1)", "defect": "one added H", "method": "Plane-wave PAW DFT in VASP 6.6.1, with the potentials In_d, Ga_d_GW, Zn, O and H, at 450 eV, in a periodic amorphous cell of about 72 metal atoms, made self-consistent at the one k-point (¼, ¼, ¼). Each run begins with a rough one in PBEsol, which in a charged cell gives a BRMIX warning, as it starts from neutral atoms. Every run is a single point at a structure that r²SCAN relaxed in our DFT code, in a cell that a learned potential had quenched. A defect's structure is a minimum from a search about one site. It needn't be the lowest there, nor its charge the stable one. The cell has one defect for about 100 O, and a uniform background cancels any charge. Its O are matched to the perfect film's by the least movement, which also names any vacant site, and a distance from the defect is from the nearest of that site and its H. r²SCAN and LAK are meta-GGAs, and HSE06 is a screened hybrid. A shift is a core electron's binding energy, as XPS sees it, less its element's mean in the perfect cell. An initial-state shift has no hole, and is that of the depth of r²SCAN's 1s level, for the metals too. A shift with the hole comes from the cost in total energy of taking an electron from one atom's O 1s, In 3d, Ga 2p or Zn 2p shell and out of the cell, while the valence electrons relax, without spin, and the atoms and the other core electrons are held. That cost less the 1s level's depth is set against its mean over eight O, or two atoms of that metal, drawn at random from the perfect cell, and the difference is added to the initial-state shift. A defect's cell is aligned with the perfect one on the levels of the half of the atoms that lie furthest from the defect. The atoms described are any hydroxyl's O, the nearest metal to any H on metal and, where electrons are trapped, the nearby metal or pair of metals whose spheres gain most s electrons in r²SCAN. Beside an H, those must also match the metals that hold the electrons in our DFT code. If that leaves no O or no metal, the most changed one is added, which is that within 4 Å whose 1s level the defect moves most, up or down. In, Ga and Zn count as bonded to O within 2.65, 2.35 and 2.5 Å, and to H within 2.45, 2.2 and 2.25, and H to O within 1.3.", "film's_making": "The film is modelled by 7 cubic, periodic and stoichiometric cells of 162 atoms, with no surface and no hydrogen of their own. A learned potential cooled each from a melt, at 10 K/ps from 1,900 to 700 K, at no pressure. 5 more of this film's cells were dropped for beginning to crystallise. r²SCAN relaxed the cells to zero pressure, though a cube keeps a shear stress of about 1 GPa, and aged them: it put a vacancy (neutral, and +2) or a proton at each O, or a hydride beside each metal atom, relaxed, undid that and relaxed again, and kept any form that was over 0.04 eV lower with no O–O or metal–metal bond. A wider search can still find lower ones. A sputtered or ALD film isn't made so, and its structure may differ.", "known_errors": "An initial-state shift can have the wrong sign beside a defect: in our first 450 or so defects, r²SCAN's hole added 0.4 to 1.0 eV at a hydroxyl, and took 0.3 to 1.0 eV from a metal with trapped electrons, 0.2 ± 0.1 from a hydride's metal and 0.1 ± 0.2 from an O beside a vacancy. Beside a charged defect that was alone, with no free carriers, the shifts would be roughly 0.2 eV higher for each positive charge and lower for each negative one, which can be 100% of them, and that isn't added. The few drawn atoms leave the zero of the shifts with a hole unsure by about 0.04 eV, or 8% of a shift of 0.5 eV. In five defects' cells, a cutoff of 600 eV or four k-points moved r²SCAN's shifts by at most 0.01 eV, or 2% of their mean size. Between gases, such shifts were within about 5% of those of PySCF with all electrons, though each metal had only two or three gases. No larger cell was tried, and no second code has repeated a film.", "lab_check": "Against hydroxyls' measured O 1s shifts in eight crystalline hydroxides and oxyhydroxides, r²SCAN's were 14% (0.16 eV) off on average, mostly too small, which passes our bar of 25%. LAK's and HSE06's were 12% off. In amorphous InGaZnO₄, ZnGa₂O₄ and ZnAl₂O₄, seven separations of O 1s from a metal's line, less the same in that metal's own oxide, were 92% (0.23 eV) off in r²SCAN, which misses that bar, though the sources themselves scatter by 0.1 to 0.3 eV. The shifts of metal–metal bonds in GaSe and InSe had the right sign and were 33% too small, but are too few for a test. No shift at a vacancy or a hydride was checked.", "series": "XPS shifts: added H atoms in amorphous In–Zn oxide (In:Zn = 1:1)", "cell": {"name": "cell 4, site 161", "atoms_with_no_defect": "In36 Zn36 O90", "side_Å": 12.76, "film's_density_g/cm³": 6.32}, "charge": "+1", "hydrogen_is": "a hydroxyl", "atoms_within_4_Å_of_the_defect_or_described_below,_by_their_numbers_in_this_cell,_xyz_in_Å": "H 162: 0.00 0.00 0.00; O 161: -0.80 0.49 -0.40; O 99: 0.99 -1.02 0.46; Zn 53: -1.95 -0.04 1.10; Zn 64: 0.11 2.23 -0.92; Zn 45: -1.00 -0.34 -2.28; In 33: -0.34 -2.54 -0.28; In 35: 2.29 -0.67 -1.22; O 110: 0.54 -1.58 -2.17; O 74: -0.86 -0.40 2.71; O 147: 1.92 1.48 -1.65; In 14: 1.26 -1.11 2.46; O 150: -2.12 -2.08 0.92; O 137: -0.63 1.47 -3.02; O 72: 1.27 3.22 0.33; O 96: -3.17 1.39 1.39; O 158: -1.51 3.33 -1.00; O 120: -2.85 -0.98 -2.35", "about_this_form": ["The film doesn't go back once this defect is undone, so its changes include a lasting rearrangement."], "atoms": [{"line": "O 1s of atom 161", "is": "a hydroxyl's O", "neighbours_(and_how_many_O_each_metal_has)": "Zn at 1.96 Å (4 O), Zn at 2.03 Å (5 O), Zn at 2.07 Å (5 O); H at 1.017 Å", "from_the_defect_Å": 1.02, "in_the_perfect_film": "Zn at 1.92 Å (4 O), Zn at 1.96 Å (4 O), Zn at 2.04 Å (5 O), In at 2.21 Å (5 O)", "moved_from_there_Å": 0.6, "initial-state_shift_in_r²SCAN_eV": 0.58, "of_which_the_change_from_the_perfect_film_eV": 0.52, "shift_with_the_hole_eV": {"r²SCAN": 1.33, "LAK": 1.42, "HSE06": 1.33}}, {"line": "Zn 2p of atom 64", "is": "the most changed metal within 4 Å", "neighbours": "O at 1.96, 1.97, 2.03, 2.09 and 2.35 Å; nearest metal Zn at 2.95 Å", "from_the_defect_Å": 2.41, "in_the_perfect_film": "O at 1.92, 1.96, 2.04 and 2.09 Å; nearest metal In at 2.93 Å", "moved_from_there_Å": 0.89, "initial-state_shift_in_r²SCAN_eV": -0.32, "of_which_the_change_from_the_perfect_film_eV": -0.34, "shift_with_the_hole_eV": {"r²SCAN": -0.21, "LAK": -0.2, "HSE06": -0.22}}], "other_atoms_within_4_Å": {"columns": "the atom (and its neighbours), its distance from the defect in Å, its initial-state shift in r²SCAN, and the change in that from the perfect film, in eV", "rows": ["O 99 (In3) 1.50 0.25 0.10", "Zn 53 (4 O) 2.24 0.10 0.11", "Zn 45 (5 O) 2.51 0.12 0.00", "In 33 (5 O) 2.58 0.05 0.00", "In 35 (6 O) 2.68 -0.16 -0.08", "O 110 (In3Zn) 2.74 0.45 0.04", "O 74 (In2Zn2) 2.87 0.04 0.01", "O 147 (In2Zn2) 2.93 0.13 -0.04", "In 14 (5 O) 2.98 0.18 0.06", "O 150 (In3Zn) 3.10 -0.02 0.11", "O 137 (In2Zn2) 3.42 0.28 0.21", "O 72 (In3Zn) 3.48 -0.19 0.08", "O 96 (Zn4) 3.73 0.23 0.22", "O 158 (In2Zn2, was In3Zn) 3.79 -0.45 -0.15", "O 120 (InZn3) 3.82 0.34 0.12"]}, "initial-state_shifts_in_r²SCAN_of_the_cell's_89_O_other_than_a_hydroxyl's": {"mean_change_from_the_perfect_film_of_the_10_within_4_Å_eV": 0.07, "greatest_eV": {"here": 0.86, "at_the_same_sites_in_the_perfect_film": 0.67}, "number_over_+0.8_eV": {"here": 1, "at_the_same_sites_in_the_perfect_film": 0}}, "rough_addition_to_the_shifts_beside_the_defect_if_it_were_alone,_with_no_background_or_free_carriers,_as_a_point_charge_in_the_film's_calculated_static_permittivity_eV": 0.18, "mean_seconds_for_one_hole_on_16_vCPUs,_with_the_last_two_starting_from_r²SCAN's_orbitals": {"the start in PBEsol": 164, "r²SCAN": 416, "LAK": 517, "HSE06": 2026}, "run_times": ["r²SCAN ground state, with core levels and field gradients, in VASP, 2 runs (162 to 163 atoms): 439 to 488 s each on 16 vCPUs (Intel Xeon).", "single points with a core hole in r²SCAN, then LAK, then HSE06, in VASP, 2 runs (163 atoms): 2,936 to 3,316 s each on 16 vCPUs (AMD EPYC, Intel Xeon).", "LAK ground state, with core levels and field gradients, in VASP (163 atoms): 792 s on 16 vCPUs (AMD EPYC).", "HSE06 ground state, with core levels and field gradients, in VASP (163 atoms): 2,158 s on 16 vCPUs (Intel Xeon)."]}